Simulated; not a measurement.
{"formula": "Mn2CrVTe6", "space_group": "R3", "property": "relaxed structure and formation energy", "method": {"name": "r²SCAN+rVV10", "program": "dft"}, "notes": ["A learned potential took the relaxation's first steps, and DFT finished it. No distortion of lower symmetry was looked for, except any that an order of spins or orbitals brings, so the crystal may be unstable against one.", "The values with spin–orbit coupling rest on a further run, with no atom moved and the spins started along c. All the others leave it out.", "The hull is built from a list of measured and predicted phases of these elements, in the same method. Most of those were relaxed by a learned potential and then loosely by DFT, which in a few left the potential's cell as it was.", "In our tests the cohesive energies of 22 transition metals missed by 0.4 eV per atom on average, and a compound carries its elements' errors in proportion.", "The states at the Fermi level are averaged over about 0.1 eV.", "A label such as Mn1 counts that element's sites, in the structure's order.", "Our list of phases has no other structure of this formula, so none was compared.", "r²SCAN+rVV10 can give a metal moments that are too large, or that the real one lacks, and can choose the wrong order."], "structure": {"cell": {"a": 7.004, "c": 17.989}, "sites": [["Mn", "3a", 0, 0, 0], ["Mn", "3a", 0, 0, 0.4996], ["Cr", "3a", 0, 0, 0.1825], ["V", "3a", 0, 0, 0.6811], ["Te", "9b", -0.0004, 0.32, 0.0915], ["Te", "9b", -0.0004, 0.6779, 0.5912]], "relaxed_in": "r²SCAN+rVV10", "before_relaxation": {"source": "a calculated one from the Alexandria database", "space_group": "R3", "cell": {"a": 7.016, "c": 17.978}, "sites": [["Mn", "3a", 0, 0, 0], ["Mn", "3a", 0, 0, 0.4991], ["Cr", "3a", 0, 0, 0.1807], ["V", "3a", 0, 0, 0.6785], ["Te", "9b", 0.0007, 0.322, 0.0894], ["Te", "9b", 0.0023, 0.6788, 0.5893]]}}, "values": {"formation_energy_eV_per_atom": -0.472, "energy_above_hull_meV_per_atom": 40, "cohesive_energy_eV_per_atom": 3.54, "band_gap_eV": 0.0, "states_at_fermi_level_per_eV_per_atom": 0.31, "unenhanced_sommerfeld_coefficient_mJ_per_K2_per_mol_of_atoms": 0.72, "density_g_per_cm3": 6.38, "volume_Å3_per_atom": 25.47, "magnetic_order": "ferromagnetic", "kind_of_order_is_decided_in_this_method": true, "net_moment_μB_per_formula_unit": 13.08, "formation_energy_with_spin_orbit_eV_per_atom": -0.469, "band_gap_with_spin_orbit_eV": 0.0, "states_at_fermi_level_with_spin_orbit_per_eV_per_atom": 0.34, "dimensions_of_bonding": 3, "is_polar": true, "nearest_neighbours_Å": {"Cr–Te": 2.73, "Mn–Te": 2.74, "V–Te": 2.75}, "neighbours": {"Mn1": "6 Te (3 at 2.74 and 3 at 2.78 Å) [MnTe₆ octahedron, angles 86 to 98°]", "Mn2": "6 Te (3 at 2.74 and 3 at 2.79 Å) [MnTe₆ octahedron, angles 85 to 98°]", "Cr": "6 Te (3 at 2.73 and 3 at 2.78 Å) [CrTe₆ octahedron, angles 86 to 98°]", "V": "6 Te (3 at 2.75 and 3 at 2.77 Å) [VTe₆ octahedron, angles 86 to 97°]", "Te1": "2 Mn at 2.74 and 2.78 Å, 1 V at 2.75 Å and 1 Cr at 2.78 Å", "Te2": "1 Cr at 2.73 Å, 2 Mn at 2.74 and 2.79 Å and 1 V at 2.77 Å"}, "shortest_distances_of_other_pairs_Å": {"Mn–V": 3.26, "Mn–Cr": 3.28}, "lowest_mixture_of_other_formulas": [{"formula": "VTe2", "space_group": "Pa-3", "share_of_atoms": 0.3, "formation_energy_eV_per_atom": -0.547, "structure_is_by_analogy": true}, {"formula": "MnCr2Te4", "space_group": "Fd-3m", "share_of_atoms": 0.28, "formation_energy_eV_per_atom": -0.494, "structure_is_by_analogy": true}, {"formula": "MnTe", "space_group": "P4/nmm", "share_of_atoms": 0.24, "formation_energy_eV_per_atom": -0.568, "structure_is_from": "our own calculations"}, {"formula": "Mn2CrTe6", "space_group": "P-31m", "share_of_atoms": 0.18, "formation_energy_eV_per_atom": -0.409, "structure_is_from": "Alexandria"}], "energy_above_that_mixture_meV_per_atom": 40}, "notes_on_the_results": {"notes": ["Through its 6 Te, Mn1 shares a face with 1 Cr, edges with 3 V, and corners with 6 Mn (Mn–Te–Mn 131°) and 3 Cr. Through its 6 Te, Mn2 shares a face with 1 V, edges with 3 Cr, and corners with 6 Mn (Mn–Te–Mn 131°) and 3 V. Through its 6 Te, Cr shares a face with 1 Mn, edges with 3 Mn, and corners with 3 Mn and 6 V. Through its 6 Te, V shares a face with 1 Mn, edges with 3 Mn, and corners with 3 Mn and 6 Cr.", "The formation energy is relative to antiferromagnetic δ-Mn (lower in r²SCAN+rVV10 than its usual form), antiferromagnetic bcc Cr, bcc V and trigonal Te.", "The MnTe in the mixture lies 12 meV per atom below its usual form, which is in space group P6_3/mmc (COD 1537607)."], "on_the_method": {"known_error": "On compounds with a large volume per atom in our tests, it missed measured formation enthalpies by 0.06 eV per atom and volumes by 1.7% on average. Its competing phases and elements may have used any of our builds. Put on one zero, their energies agreed within 0.13 meV per atom in nine of ten, but about one magnetic run in fifty ended in another state."}}, "run_times": {"relaxation_and_ground_state": ["The learned potential PET-OMat, first guess at the structure, which DFT may not use (10 atoms): 7 s on 4 vCPUs (AMD EPYC).", "r²SCAN+rVV10 single point (10 atoms, 50 k-points, spin-polarised): 22 s on 4 vCPUs (AMD EPYC).", "r²SCAN+rVV10 single point, 36 runs (spin-polarised): from 9 s (10 atoms, 5×5×5 k-mesh, light settings) to 46 s (20 atoms, 196 k-points) on 16 vCPUs (AMD EPYC), summing to 12 min.", "r²SCAN+rVV10 relaxation, 3 runs (spin-polarised): from 23 s (10 atoms, 162 k-points, 4 steps) to 39 s (20 atoms, 81 k-points, 6 steps) on 16 vCPUs (AMD EPYC), summing to 96 s.", "r²SCAN+rVV10 single point with band energies (10 atoms, 7×7×7 k-mesh, bands at 172 k-points, spin-polarised): 57 s on 16 vCPUs (AMD EPYC).", "r²SCAN+rVV10 single point with density of states (10 atoms, 4×4×4 k-mesh, 8×8×8 k-mesh for the density of states, spin-polarised): 20 s on 16 vCPUs (AMD EPYC).", "r²SCAN+rVV10+SOC single point with density of states (10 atoms, 4×4×4 k-mesh, 8×8×8 k-mesh for the density of states): 65 s on 16 vCPUs (AMD EPYC).", "Together these used 4.2 vCPU-hours."]}}